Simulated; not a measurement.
{"material": "amorphous Al₂Ti₂O₇ on Ge", "family": "amorphous insulators on silicon, germanium and other cubic channels", "design": {"channel": "Ge", "host": "Ti", "guest": "Al", "share": 0.5, "nitrogen": 0}, "what": "one periodic stack of amorphous Al₂Ti₂O₇ and Ge(001), with two interfaces", "formula": "Al24Ti24Ge88O100", "method": "A stack is periodic, with two abrupt interfaces on Ge(001), and has no native oxide, interlayer, hydrogen or fixed charge. The insulator has just enough extra anions to take the electrons of the faces' cut bonds. The insulator was melted and quenched between the faces by the learned potential PET-MAD, with every mass set to 25 u, under restraints that keep the channel whole, its back bonds free of anions, the anions apart and the film unpolarised. Then r²SCAN relaxed it for up to about eight steps at one k-point, with the channel's inner planes held, and lined up the two sides by the potentials at their atoms. The insulator's edges are medians over 6 cells of the glass alone, which PET-MAD quenched and r²SCAN relaxed. They are from PBE0 with 1/ε∞ of exact exchange, in one snapshot of PET-MAD's zero-point and 300 K vibrations. The channel's edges are HSE06's at r²SCAN's lattice, with the valence edge raised as spin–orbit coupling raises r²SCAN's. The code is our DFT code, but for the channel's lattice and spin–orbit shift and the glass's ε∞, which are VASP's.", "check_against_measurements": {"summary": "This method failed its check, against internal photoemission from one group on 12 channels and photoemission from seven groups on silicon. Between channels, a change in the insulator's conduction edge over the channel's valence edge was 0.68 eV off (root mean square), where 0.5 was allowed and predicting no change gives 0.70. A change of insulator was 0.69 eV off for electrons, against 0.64, and 0.87 for holes, against 0.92. Without silica, both were about twice as far off as predicting no change. Against internal photoemission, the conduction edges of insulators other than silica lay 0.5 eV too low on silicon, on average, and 0.5 eV too high on germanium. Barriers for holes were 0.7 eV too high on average, and Al₂O₃'s and HfO₂'s on silicon 0.9 to 2.3 eV too high. Nine of the alloy channels weren't compared, SiGe among them. The channel's gap, which the barrier for electrons subtracts, is unchecked, as are the density, the permittivity and the bonds.", "properties": {}}, "caveats": ["The potential feels no long-range field, and it sets where the ions near the interface end up, and so the interface's dipole. Melting eight pairs again in r²SCAN moved their mean barriers by up to 0.7 eV, and the standard errors leave that out.", "A stack has a gap if r²SCAN gives it over 0.3 eV at its one k-point. The others are averaged in, and the mean is unsound if they are the majority.", "By our own rule, a cell is partly crystallised if its cations' strongest Bragg peak is over half a perfect crystal's. Glassy ones have 0.15 to 0.4 of it, and some lie between.", "The hybrid's gaps of these glasses can miss those of real films by about 2 eV either way. Silica's is 9.9 eV against a measured 8.9 (Afanas'ev and Stesmans, 2000)."], "against_photoemission": "This very pair wasn't compared. In the check's Al₂O₃ on Ge, the insulator's conduction edge over the channel's valence edge is 0.58 eV above one group's measured value, and the barrier for holes is 0.48 eV above what follows from that group's gap of the insulator. This design may miss by another amount.", "this_stack": {"electron_barrier_ev": 1.372, "hole_barrier_ev": 3.58, "r2scan_gap_at_one_k_point_ev": 0.706}, "mean_of_all_stacks": {"electron_barrier_ev": 1.716, "hole_barrier_ev": 3.236, "percent_with_a_gap": 100.0}, "partly_crystallised": false, "strongest_bragg_peak_of_the_cations": 0.233, "mean_atom_of_the_channel_faces": {"bonds_to_insulator_anions": 2.062, "bonds_to_insulator_cations": 0.188, "bonds_along_the_face": 0.0, "share_with_under_four_bonds": 0.0}, "largest_force_left_ev_angstrom": 0.111, "quench_ps": 14.1, "structure_from_learned_potential": {"lattice_angstrom": [[11.361, 0.0, 0.0], [0.0, 11.361, 0.0], [0.0, 0.0, 30.931]], "sites_fractional": [["Ge", 0.9943, 0.9789, 0.4612], ["Ge", 0.2834, 0.2729, 0.4592], ["Ge", 0.0299, 0.5286, 0.4656], ["Ge", 0.2516, 0.7285, 0.4724], ["Ge", 0.5209, 0.0211, 0.4596], ["Ge", 0.7353, 0.2203, 0.4597], ["Ge", 0.49, 0.493, 0.4681], ["Ge", 0.777, 0.7855, 0.4469], ["Ge", 0.1266, 0.3793, 0.418], ["Ge", 0.3834, 0.1286, 0.4124], ["Ge", 0.1367, 0.8626, 0.4167], ["Ge", 0.3754, 0.6253, 0.4169], ["Ge", 0.6282, 0.3772, 0.4192], ["Ge", 0.8802, 0.1177, 0.4145], ["Ge", 0.6242, 0.8886, 0.4084], ["Ge", 0.8904, 0.6276, 0.4134], ["Ge", 0.0021, 0.2511, 0.3705], ["Ge", 0.2495, 0.0007, 0.3698], ["Ge", 0.0071, 0.7551, 0.3666], ["Ge", 0.2516, 0.5006, 0.3693], ["Ge", 0.506, 0.2574, 0.3682], ["Ge", 0.7547, 0.0066, 0.3651], ["Ge", 0.4993, 0.7496, 0.3689], ["Ge", 0.7527, 0.5015, 0.3709], ["Ge", 0.125, 0.125, 0.3214], ["Ge", 0.375, 0.375, 0.3214], ["Ge", 0.125, 0.625, 0.3214], ["Ge", 0.375, 0.875, 0.3214], ["Ge", 0.625, 0.125, 0.3214], ["Ge", 0.875, 0.375, 0.3214], ["Ge", 0.625, 0.625, 0.3214], ["Ge", 0.875, 0.875, 0.3214], ["Ge", 0.0, 0.0, 0.2755], ["Ge", 0.25, 0.25, 0.2755], ["Ge", 0.0, 0.5, 0.2755], ["Ge", 0.25, 0.75, 0.2755], ["Ge", 0.5, 0.0, 0.2755], ["Ge", 0.75, 0.25, 0.2755], ["Ge", 0.5, 0.5, 0.2755], ["Ge", 0.75, 0.75, 0.2755], ["Ge", 0.125, 0.375, 0.2296], ["Ge", 0.375, 0.125, 0.2296], ["Ge", 0.125, 0.875, 0.2296], ["Ge", 0.375, 0.625, 0.2296], ["Ge", 0.625, 0.375, 0.2296], ["Ge", 0.875, 0.125, 0.2296], ["Ge", 0.625, 0.875, 0.2296], ["Ge", 0.875, 0.625, 0.2296], ["Ge", 0.0, 0.25, 0.1836], ["Ge", 0.25, 0.0, 0.1836], ["Ge", 0.0, 0.75, 0.1836], ["Ge", 0.25, 0.5, 0.1836], ["Ge", 0.5, 0.25, 0.1836], ["Ge", 0.75, 0.0, 0.1836], ["Ge", 0.5, 0.75, 0.1836], ["Ge", 0.75, 0.5, 0.1836], ["Ge", 0.125, 0.125, 0.1377], ["Ge", 0.375, 0.375, 0.1377], ["Ge", 0.125, 0.625, 0.1377], ["Ge", 0.375, 0.875, 0.1377], ["Ge", 0.625, 0.125, 0.1377], ["Ge", 0.875, 0.375, 0.1377], ["Ge", 0.625, 0.625, 0.1377], ["Ge", 0.875, 0.875, 0.1377], ["Ge", 0.0029, 0.001, 0.0915], ["Ge", 0.2471, 0.257, 0.0913], ["Ge", 0.9975, 0.5023, 0.0905], ["Ge", 0.2473, 0.7549, 0.0922], ["Ge", 0.4968, 0.0059, 0.091], ["Ge", 0.7484, 0.2532, 0.0903], ["Ge", 0.5003, 0.4966, 0.0937], ["Ge", 0.7495, 0.7511, 0.0949], ["Ge", 0.1235, 0.3824, 0.0438], ["Ge", 0.382, 0.1438, 0.0451], ["Ge", 0.1249, 0.8751, 0.0437], ["Ge", 0.3777, 0.6285, 0.0526], ["Ge", 0.621, 0.3785, 0.0447], ["Ge", 0.8842, 0.1343, 0.0473], ["Ge", 0.6287, 0.8771, 0.0512], ["Ge", 0.8717, 0.6338, 0.0478], ["Ge", 0.0217, 0.2364, 0.9971], ["Ge", 0.2439, 0.0252, 0.0044], ["Ge", 0.9688, 0.7772, 0.0001], ["Ge", 0.2554, 0.5172, 0.0036], ["Ge", 0.4733, 0.2944, 0.9929], ["Ge", 0.7678, 0.9909, 0.0099], ["Ge", 0.5249, 0.7289, 0.0099], ["Ge", 0.731, 0.524, 0.0043], ["Ti", 0.2937, 0.0746, 0.6139], ["O", 0.088, 0.6807, 0.8703], ["O", 0.4469, 0.7763, 0.9648], ["Ti", 0.7487, 0.4805, 0.8372], ["Ti", 0.7334, 0.6596, 0.7501], ["Al", 0.4983, 0.6952, 0.5473], ["O", 0.6217, 0.6244, 0.9848], ["Ti", 0.6748, 0.9886, 0.9138], ["Al", 0.0897, 0.6198, 0.9243], ["O", 0.5473, 0.554, 0.5173], ["O", 0.9045, 0.7208, 0.553], ["Al", 0.3255, 0.6397, 0.7808], ["O", 0.1949, 0.0251, 0.6552], ["O", 0.3235, 0.7891, 0.7987], ["Ti", 0.7822, 0.8103, 0.5393], ["O", 0.3892, 0.7284, 0.5065], ["Ti", 0.2101, 0.4069, 0.6931], ["O", 0.1078, 0.5528, 0.7118], ["Al", 0.3673, 0.3851, 0.9185], ["O", 0.0284, 0.4802, 0.9162], ["Ti", 0.8447, 0.9756, 0.6231], ["O", 0.215, 0.8569, 0.5022], ["Al", 0.0046, 0.8027, 0.7437], ["Ti", 0.6765, 0.7315, 0.6312], ["O", 0.0512, 0.0611, 0.5043], ["Al", 0.4519, 0.2869, 0.6449], ["Al", 0.212, 0.1362, 0.9212], ["O", 0.6516, 0.5495, 0.7231], ["O", 0.955, 0.0905, 0.6392], ["O", 0.9992, 0.7207, 0.9498], ["O", 0.0357, 0.9578, 0.8515], ["Ti", 0.9549, 0.3553, 0.8147], ["O", 0.3382, 0.3329, 0.6783], ["O", 0.3831, 0.8112, 0.8851], ["O", 0.2688, 0.046, 0.8762], ["Al", 0.3498, 0.8807, 0.5312], ["O", 0.962, 0.4715, 0.5123], ["O", 0.4505, 0.5869, 0.5876], ["Al", 0.3584, 0.3056, 0.5491], ["Ti", 0.2325, 0.1717, 0.7572], ["O", 0.3693, 0.3987, 0.8541], ["O", 0.6928, 0.3202, 0.6955], ["O", 0.7974, 0.4503, 0.9626], ["O", 0.635, 0.829, 0.8312], ["O", 0.5118, 0.3366, 0.5532], ["O", 0.6479, 0.7421, 0.5709], ["Al", 0.4574, 0.0374, 0.6985], ["O", 0.524, 0.0066, 0.8984], ["O", 0.8728, 0.8822, 0.4812], ["Ti", 0.2446, 0.3735, 0.8167], ["O", 0.2653, 0.2101, 0.5139], ["O", 0.9607, 0.9481, 0.7456], ["O", 0.6973, 0.7467, 0.4935], ["O", 0.9376, 0.3069, 0.5894], ["Ti", 0.4763, 0.7825, 0.8341], ["O", 0.7755, 0.0014, 0.7984], ["Ti", 0.6775, 0.1479, 0.6912], ["Al", 0.4464, 0.6925, 0.9184], ["O", 0.1385, 0.1299, 0.9792], ["Al", 0.6556, 0.465, 0.6743], ["O", 0.9843, 0.6174, 0.6344], ["Ti", 0.7332, 0.7371, 0.8709], ["Ti", 0.0289, 0.7142, 0.5909], ["O", 0.7313, 0.6236, 0.8072], ["O", 0.1449, 0.6177, 0.4864], ["O", 0.41, 0.5407, 0.9107], ["O", 0.8075, 0.953, 0.5672], ["O", 0.978, 0.287, 0.9476], ["O", 0.276, 0.7798, 0.6502], ["Al", 0.4166, 0.8351, 0.6337], ["O", 0.5442, 0.7756, 0.6554], ["O", 0.8645, 0.8133, 0.852], ["O", 0.7929, 0.0514, 0.8839], ["O", 0.0503, 0.7476, 0.7946], ["O", 0.4813, 0.9438, 0.8032], ["O", 0.4238, 0.8181, 0.5771], ["Ti", 0.3424, 0.9361, 0.7716], ["O", 0.8695, 0.4578, 0.6985], ["O", 0.557, 0.6726, 0.8782], ["O", 0.9607, 0.5133, 0.8076], ["O", 0.2715, 0.9988, 0.562], ["O", 0.6277, 0.122, 0.4804], ["O", 0.0988, 0.3242, 0.6648], ["Al", 0.1413, 0.0794, 0.8409], ["O", 0.172, 0.6588, 0.5752], ["O", 0.8767, 0.8975, 0.987], ["O", 0.1006, 0.3716, 0.8468], ["O", 0.7335, 0.4475, 0.5647], ["Al", 0.1691, 0.0973, 0.5357], ["O", 0.0876, 0.1658, 0.8879], ["O", 0.2339, 0.3, 0.9219], ["O", 0.8934, 0.6938, 0.7281], ["O", 0.7976, 0.5811, 0.886], ["Ti", 0.0334, 0.2215, 0.6235], ["O", 0.3815, 0.3784, 0.4864], ["O", 0.6825, 0.0521, 0.969], ["O", 0.2117, 0.598, 0.9582], ["O", 0.306, 0.0181, 0.9514], ["Al", 0.8851, 0.018, 0.841], ["O", 0.6088, 0.4403, 0.8528], ["Al", 0.4814, 0.5238, 0.8576], ["Ti", 0.2863, 0.5583, 0.5945], ["Al", 0.2272, 0.666, 0.6893], ["Al", 0.379, 0.964, 0.9022], ["O", 0.4557, 0.9686, 0.5055], ["Al", 0.1516, 0.8782, 0.6574], ["Ti", 0.5763, 0.4612, 0.5745], ["O", 0.7994, 0.832, 0.6448], ["O", 0.9759, 0.3079, 0.7579], ["Ti", 0.8266, 0.3351, 0.7347], ["O", 0.391, 0.9022, 0.719], ["O", 0.114, 0.787, 0.7032], ["Ti", 0.9643, 0.5804, 0.6903], ["O", 0.2041, 0.0164, 0.7885], ["O", 0.8082, 0.2683, 0.5067], ["O", 0.3738, 0.218, 0.601], ["O", 0.823, 0.1655, 0.7257], ["O", 0.4517, 0.619, 0.813], ["Al", 0.8731, 0.4629, 0.9148], ["O", 0.1456, 0.1661, 0.5865], ["O", 0.2726, 0.4212, 0.5694], ["Ti", 0.6466, 0.9368, 0.7788], ["O", 0.0415, 0.8558, 0.6178], ["O", 0.7058, 0.828, 0.9172], ["O", 0.2278, 0.2114, 0.8171], ["O", 0.3689, 0.1109, 0.7396], ["O", 0.2177, 0.5487, 0.806], ["O", 0.8605, 0.3693, 0.8675], ["O", 0.4179, 0.992, 0.6419], ["O", 0.3282, 0.6253, 0.727], ["O", 0.9707, 0.1361, 0.812], ["O", 0.7056, 0.5789, 0.6403], ["O", 0.7259, 0.0686, 0.6458], ["O", 0.1016, 0.1395, 0.7265], ["O", 0.2369, 0.3489, 0.7547], ["O", 0.4799, 0.2835, 0.9368], ["Ti", 0.8631, 0.3767, 0.5437], ["Al", 0.0169, 0.8081, 0.8474], ["Ti", 0.9626, 0.1046, 0.7519], ["O", 0.6033, 0.0345, 0.7278], ["Al", 0.0794, 0.6057, 0.8181], ["O", 0.5197, 0.1737, 0.6742], ["O", 0.5501, 0.4052, 0.6357], ["O", 0.7834, 0.3738, 0.7893], ["Al", 0.08, 0.3213, 0.904], ["O", 0.362, 0.4129, 0.9827], ["O", 0.2486, 0.5397, 0.6519], ["O", 0.6717, 0.8036, 0.7471]]}, "structure_after_r2scan": {"lattice_angstrom": [[11.361, 0.0, 0.0], [0.0, 11.361, 0.0], [0.0, 0.0, 30.931]], "sites_fractional": [["Ge", 0.9958, 0.973, 0.4567], ["Ge", 0.2843, 0.2651, 0.4566], ["Ge", 0.03, 0.5253, 0.4626], ["Ge", 0.2519, 0.7277, 0.4666], ["Ge", 0.526, 0.016, 0.4582], ["Ge", 0.7383, 0.2168, 0.4566], ["Ge", 0.4898, 0.482, 0.4642], ["Ge", 0.7787, 0.7827, 0.4454], ["Ge", 0.1274, 0.3744, 0.4172], ["Ge", 0.3848, 0.1214, 0.4116], ["Ge", 0.137, 0.858, 0.4135], ["Ge", 0.3789, 0.6207, 0.4163], ["Ge", 0.6302, 0.3717, 0.4174], ["Ge", 0.8827, 0.1152, 0.4128], ["Ge", 0.6265, 0.884, 0.4074], ["Ge", 0.8886, 0.624, 0.4127], ["Ge", 0.0018, 0.2503, 0.3687], ["Ge", 0.2478, 0.9985, 0.3681], ["Ge", 0.0043, 0.7528, 0.3654], ["Ge", 0.2521, 0.4992, 0.3685], ["Ge", 0.5044, 0.254, 0.3672], ["Ge", 0.7542, 0.0052, 0.3641], ["Ge", 0.499, 0.7475, 0.3677], ["Ge", 0.7518, 0.4997, 0.3693], ["Ge", 0.125, 0.125, 0.3214], ["Ge", 0.375, 0.375, 0.3214], ["Ge", 0.125, 0.625, 0.3214], ["Ge", 0.375, 0.875, 0.3214], ["Ge", 0.625, 0.125, 0.3214], ["Ge", 0.875, 0.375, 0.3214], ["Ge", 0.625, 0.625, 0.3214], ["Ge", 0.875, 0.875, 0.3214], ["Ge", 0.0, 0.0, 0.2755], ["Ge", 0.25, 0.25, 0.2755], ["Ge", 0.0, 0.5, 0.2755], ["Ge", 0.25, 0.75, 0.2755], ["Ge", 0.5, 0.0, 0.2755], ["Ge", 0.75, 0.25, 0.2755], ["Ge", 0.5, 0.5, 0.2755], ["Ge", 0.75, 0.75, 0.2755], ["Ge", 0.125, 0.375, 0.2296], ["Ge", 0.375, 0.125, 0.2296], ["Ge", 0.125, 0.875, 0.2296], ["Ge", 0.375, 0.625, 0.2296], ["Ge", 0.625, 0.375, 0.2296], ["Ge", 0.875, 0.125, 0.2296], ["Ge", 0.625, 0.875, 0.2296], ["Ge", 0.875, 0.625, 0.2296], ["Ge", 0.0, 0.25, 0.1836], ["Ge", 0.25, 0.0, 0.1836], ["Ge", 0.0, 0.75, 0.1836], ["Ge", 0.25, 0.5, 0.1836], ["Ge", 0.5, 0.25, 0.1836], ["Ge", 0.75, 0.0, 0.1836], ["Ge", 0.5, 0.75, 0.1836], ["Ge", 0.75, 0.5, 0.1836], ["Ge", 0.125, 0.125, 0.1377], ["Ge", 0.375, 0.375, 0.1377], ["Ge", 0.125, 0.625, 0.1377], ["Ge", 0.375, 0.875, 0.1377], ["Ge", 0.625, 0.125, 0.1377], ["Ge", 0.875, 0.375, 0.1377], ["Ge", 0.625, 0.625, 0.1377], ["Ge", 0.875, 0.875, 0.1377], ["Ge", 0.0033, 0.9984, 0.0911], ["Ge", 0.2482, 0.2546, 0.0909], ["Ge", 0.9973, 0.5003, 0.0906], ["Ge", 0.2476, 0.7527, 0.0919], ["Ge", 0.4982, 0.0034, 0.0909], ["Ge", 0.7486, 0.2507, 0.0902], ["Ge", 0.4992, 0.4958, 0.093], ["Ge", 0.7489, 0.7495, 0.0941], ["Ge", 0.1194, 0.3753, 0.0431], ["Ge", 0.379, 0.1366, 0.0438], ["Ge", 0.1211, 0.868, 0.0422], ["Ge", 0.3741, 0.6241, 0.0502], ["Ge", 0.6178, 0.3733, 0.0436], ["Ge", 0.8793, 0.1258, 0.0459], ["Ge", 0.6248, 0.8715, 0.0488], ["Ge", 0.8687, 0.628, 0.0466], ["Ge", 0.0186, 0.2255, 0.9968], ["Ge", 0.2399, 0.017, 0.004], ["Ge", 0.9654, 0.7688, 0.9981], ["Ge", 0.2517, 0.5062, 0.0024], ["Ge", 0.4691, 0.2852, 0.9922], ["Ge", 0.7668, 0.9807, 0.0072], ["Ge", 0.521, 0.7223, 0.0065], ["Ge", 0.7266, 0.5181, 0.003], ["Ti", 0.2937, 0.0608, 0.6119], ["O", 0.0755, 0.6579, 0.8678], ["O", 0.442, 0.7623, 0.96], ["Ti", 0.7366, 0.4608, 0.8338], ["Ti", 0.7241, 0.6372, 0.7461], ["Al", 0.4975, 0.677, 0.5449], ["O", 0.6174, 0.6169, 0.982], ["Ti", 0.6645, 0.9732, 0.9112], ["Al", 0.0806, 0.6019, 0.9229], ["O", 0.5496, 0.5388, 0.514], ["O", 0.9048, 0.714, 0.5472], ["Al", 0.311, 0.6106, 0.7768], ["O", 0.1921, 0.0055, 0.6517], ["O", 0.31, 0.7614, 0.7925], ["Ti", 0.7745, 0.7975, 0.5393], ["O", 0.3978, 0.7194, 0.503], ["Ti", 0.2106, 0.3935, 0.6916], ["O", 0.082, 0.5285, 0.7028], ["Al", 0.3585, 0.3671, 0.9182], ["O", 0.0187, 0.463, 0.9133], ["Ti", 0.8243, 0.9768, 0.6177], ["O", 0.2264, 0.8542, 0.499], ["Al", 0.9947, 0.7683, 0.7389], ["Ti", 0.6784, 0.7176, 0.631], ["O", 0.0557, 0.0521, 0.5003], ["Al", 0.4552, 0.2786, 0.644], ["Al", 0.2025, 0.1172, 0.9196], ["O", 0.6429, 0.5243, 0.7216], ["O", 0.946, 0.0777, 0.6323], ["O", 0.9929, 0.7051, 0.9482], ["O", 0.0291, 0.9299, 0.8515], ["Ti", 0.9431, 0.3375, 0.8136], ["O", 0.3467, 0.338, 0.6765], ["O", 0.3725, 0.791, 0.8809], ["O", 0.2574, 0.0247, 0.8746], ["Al", 0.361, 0.8676, 0.5284], ["O", 0.9623, 0.471, 0.5104], ["O", 0.4494, 0.5652, 0.5843], ["Al", 0.3574, 0.288, 0.5481], ["Ti", 0.2116, 0.1451, 0.7548], ["O", 0.3587, 0.3761, 0.8507], ["O", 0.675, 0.2953, 0.6976], ["O", 0.7894, 0.4446, 0.9602], ["O", 0.6204, 0.8049, 0.8255], ["O", 0.511, 0.3177, 0.5491], ["O", 0.6488, 0.7171, 0.5706], ["Al", 0.4425, 0.0168, 0.696], ["O", 0.513, 0.9864, 0.8953], ["O", 0.8763, 0.8782, 0.477], ["Ti", 0.2334, 0.3471, 0.8144], ["O", 0.2709, 0.1955, 0.5109], ["O", 0.9465, 0.9121, 0.7414], ["O", 0.6941, 0.7476, 0.4919], ["O", 0.9464, 0.3003, 0.5863], ["Ti", 0.4611, 0.7598, 0.8297], ["O", 0.7632, 0.9758, 0.7923], ["Ti", 0.6608, 0.1296, 0.6906], ["Al", 0.4381, 0.673, 0.9151], ["O", 0.1339, 0.1188, 0.978], ["Al", 0.6699, 0.4435, 0.6727], ["O", 0.9772, 0.5944, 0.6259], ["Ti", 0.72, 0.7189, 0.8666], ["Ti", 0.0301, 0.6954, 0.5844], ["O", 0.7218, 0.6038, 0.8036], ["O", 0.1417, 0.6202, 0.4813], ["O", 0.4004, 0.5213, 0.9071], ["O", 0.7924, 0.9476, 0.5619], ["O", 0.9714, 0.2712, 0.9469], ["O", 0.274, 0.7578, 0.6475], ["Al", 0.4142, 0.8144, 0.6316], ["O", 0.5414, 0.7535, 0.6535], ["O", 0.8521, 0.8027, 0.8451], ["O", 0.7779, 0.0294, 0.8779], ["O", 0.0384, 0.7192, 0.7911], ["O", 0.4647, 0.919, 0.7992], ["O", 0.4261, 0.7996, 0.5753], ["Ti", 0.3266, 0.9115, 0.7678], ["O", 0.8508, 0.4187, 0.6897], ["O", 0.5464, 0.652, 0.8737], ["O", 0.9474, 0.493, 0.8048], ["O", 0.2802, 0.9869, 0.56], ["O", 0.6308, 0.1202, 0.4777], ["O", 0.1098, 0.2976, 0.6623], ["Al", 0.1264, 0.0547, 0.8403], ["O", 0.1747, 0.6422, 0.5685], ["O", 0.8723, 0.8866, 0.9825], ["O", 0.088, 0.3513, 0.845], ["O", 0.7352, 0.439, 0.5633], ["Al", 0.1752, 0.08, 0.5319], ["O", 0.0766, 0.1461, 0.8866], ["O", 0.2258, 0.2815, 0.9192], ["O", 0.8823, 0.6639, 0.7217], ["O", 0.7887, 0.5668, 0.8816], ["Ti", 0.0354, 0.2063, 0.6196], ["O", 0.3805, 0.3717, 0.4824], ["O", 0.6803, 0.0378, 0.9653], ["O", 0.2053, 0.5794, 0.9552], ["O", 0.2982, 0.0024, 0.95], ["Al", 0.871, 0.9766, 0.8379], ["O", 0.5972, 0.4193, 0.8493], ["Al", 0.4688, 0.501, 0.8542], ["Ti", 0.2832, 0.541, 0.5903], ["Al", 0.2123, 0.6433, 0.6842], ["Al", 0.3683, 0.9438, 0.9009], ["O", 0.4669, 0.9604, 0.5049], ["Al", 0.1507, 0.8577, 0.6541], ["Ti", 0.576, 0.4429, 0.5697], ["O", 0.7938, 0.8297, 0.6398], ["O", 0.9651, 0.2856, 0.7574], ["Ti", 0.818, 0.3063, 0.7331], ["O", 0.378, 0.879, 0.7153], ["O", 0.1083, 0.7649, 0.6993], ["Ti", 0.9404, 0.5509, 0.68], ["O", 0.1905, 0.992, 0.7868], ["O", 0.8132, 0.2669, 0.5035], ["O", 0.3727, 0.2081, 0.6009], ["O", 0.8103, 0.1392, 0.7237], ["O", 0.4379, 0.5944, 0.8091], ["Al", 0.8631, 0.4502, 0.9122], ["O", 0.1466, 0.1485, 0.5827], ["O", 0.2683, 0.4042, 0.5651], ["Ti", 0.6327, 0.9111, 0.7745], ["O", 0.0495, 0.8309, 0.6125], ["O", 0.696, 0.8107, 0.912], ["O", 0.2093, 0.1872, 0.8148], ["O", 0.3474, 0.0873, 0.7351], ["O", 0.2048, 0.5222, 0.8033], ["O", 0.8476, 0.3533, 0.8658], ["O", 0.4152, 0.9716, 0.6392], ["O", 0.3012, 0.5825, 0.7234], ["O", 0.9598, 0.0965, 0.8091], ["O", 0.7268, 0.5721, 0.6457], ["O", 0.7071, 0.0673, 0.6408], ["O", 0.0806, 0.1112, 0.7244], ["O", 0.226, 0.3223, 0.7523], ["O", 0.4744, 0.2693, 0.9359], ["Ti", 0.8674, 0.372, 0.5412], ["Al", 0.0063, 0.7831, 0.8439], ["Ti", 0.9447, 0.0668, 0.7505], ["O", 0.5874, 0.0098, 0.7244], ["Al", 0.0689, 0.5803, 0.8166], ["O", 0.5031, 0.1565, 0.6738], ["O", 0.564, 0.389, 0.6322], ["O", 0.7716, 0.3513, 0.787], ["Al", 0.0706, 0.3024, 0.9028], ["O", 0.3555, 0.4005, 0.9804], ["O", 0.2353, 0.5226, 0.6463], ["O", 0.6596, 0.7801, 0.7414]]}, "definitions": "The barrier for holes is the channel's valence edge less the insulator's, and that for electrons is the insulator's conduction edge less the channel's. By our own rule, the glass's valence edge passes over one filled level for every 20 anions, which in oxides usually puts it 0.2 to 0.7 eV under the highest, and with nitrogen can put it further. Its conduction edge passes over up to as many empty levels that are spread over fewer than ten atoms.", "run_times": ["r²SCAN and HSE06 on the channel's crystal in our DFT code (8 atoms): 44 s on 16 vCPUs (Intel Xeon).", "melt, quench and vibrations of the glass with PET-MAD, 6 runs (110 atoms): 818 to 1,363 s each on 4 vCPUs (Intel Xeon).", "r²SCAN relaxation of the glass in our DFT code, 6 runs (110 atoms): 114 to 442 s each on 16 vCPUs (AMD EPYC, Intel Xeon).", "levels of the glass in our DFT code, once with HSE06 and twice with dielectric-dependent PBE0, 6 runs (110 atoms): 258 to 387 s each on 16 vCPUs (AMD EPYC, Intel Xeon).", "melt and quench of the insulator on the channel with PET-MAD, 10 runs (236 atoms): 749 to 1,516 s each on 16 vCPUs (AMD EPYC, Intel Xeon).", "r²SCAN relaxation of the stack in our DFT code, 10 runs (236 atoms): 211 to 772 s each on 16 vCPUs (AMD EPYC, Intel Xeon)."]}